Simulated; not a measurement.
{"formula": "NdNbO4", "space_group": "C2/c", "property": "band gap", "method": {"name": "HSE06, without phonons or spin–orbit coupling", "program": "our DFT code"}, "notes": ["Real 4f levels can lie within the gap, and absorb light below it.", "Coordinates of k are in the reciprocal axes of the conventional cell.", "The remaining notes are on the crystal's structure and ground state.", "Nd is calculated as trivalent, with its 4f electrons held in the core, so their moment and levels are left out. Its PAW file is pslibrary's, regenerated with an added f projector that was set by agreement with VASP."], "structure": {"cell": {"a": 7.303, "b": 11.363, "c": 5.197, "beta": 131.76}, "sites": [["Nd", "4e", 0, 0.1284, 0.25], ["Nb", "4e", 0, 0.608, 0.25], ["O", "8f", 0.1527, 0.2928, 0.6598], ["O", "8f", 0.2421, 0.4665, 0.1852]], "relaxed_in": "r²SCAN", "starting_structure": "a measured one from the Crystallography Open Database"}, "values": {"band_gap_eV": 5.29, "gap_type": "indirect", "valence_top_at": "Γ", "conduction_bottom_at": "zone-boundary point k = (0, 1, 0)", "least_direct_gap_eV": 5.35, "least_direct_gap_at": "zone-boundary point k = (0, 1, 0)"}, "ground_state": {"method": "r²SCAN", "program": "our DFT code", "energy_above_hull_meV_per_atom": 0, "band_gap_eV": 4.23, "magnetic_order_without_4f_moments": "none"}, "notes_on_the_results": {"on_the_method": {"known_error": "In our tests on 35 oxides of early transition metals to which it gave over 4 eV, HSE06's gap was always wider than the measured one, mostly an edge of absorption, by 1.0 eV on average."}}, "run_times": {"this_property": ["Our DFT code, HSE06 single point with band energies (12 atoms, 32 k-points, bands at 5 k-points): 61 s on 16 vCPUs (AMD EPYC)."]}}